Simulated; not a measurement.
{"formula": "UIrAl", "space_group": "P-62m", "property": "plasma frequency and Fermi velocity", "method": {"name": "r²SCAN", "program": "The DFT code and BoltzTraP2 26.3.1", "known_error": "In our tests on 28 metals, its plasma frequencies missed the measured ones by 13% in the median and were mostly too high, most of all in the magnets Fe and FeSn, at 1.7 and 2.6 times the measured."}, "notes": ["BoltzTraP2 interpolated the bands from 698 irreducible k-points. The sums over the Fermi surface are at 300 K, without spin–orbit coupling, averaged over magnetic domains. The plasma frequency is Drude's, unscreened. All electrons are taken to have one mean free path λ, which isn't calculated. Correlations that make electrons heavier are left out.", "In reality an actinide's 5f bands are much changed by spin–orbit coupling and by correlation, which are left out, so these figures are only a rough guide wherever those bands reach the Fermi level.", "These are the figures of the magnetic order that is given, and can change much with that order.", "The remaining notes are on the crystal's structure and ground state.", "A partly filled 5f shell has several states in r²SCAN, and a calculation can end in one that is up to 0.1 eV per atom above the lowest, with another gap and another ranking of the magnetic orders. In our tests, r²SCAN's volumes for metals with moments on uranium ran from 4% too small to 7% too large.", "DFT can miss strong correlation in the 5f bands of uranium, so the real states at the Fermi level may be quite different.", "r²SCAN can give a metal moments that are too large, or that the real one lacks, and can choose the wrong order."], "caution": "The crystal's structure or ground state is in some doubt; see the notes after the results.", "values": {"plasma_frequency_eV": 0.98, "rms_fermi_velocity_1e5_m_per_s": 1.12, "resistivity_times_mean_free_path_1e-16_ohm_m2": 64.8, "lowest_plasma_frequency_eV": 0.88, "highest_plasma_frequency_eV": 1.15, "resistivity_times_mean_free_path_along_best_axis_1e-16_ohm_m2": 45.7, "resistivity_times_mean_free_path_along_worst_axis_1e-16_ohm_m2": 81.9}, "structure": {"cell": {"a": 6.958, "c": 4.073}, "sites": [["U", "3f", 0.4256, 0, 0], ["Ir", "1a", 0, 0, 0], ["Ir", "2d", "1/3", "2/3", 0.5], ["Al", "3g", 0.7665, 0, 0.5]], "relaxed_in": "r²SCAN", "starting_structure": "a calculated one from the Materials Project"}, "ground_state": {"method": "r²SCAN", "program": "dft", "energy_above_hull_meV_per_atom": 0, "magnetic_order": "antiferromagnetic"}, "notes_on_the_results": {"notes": ["The plasma frequency is 0.88 eV in the ab plane and 1.15 along c, with a root mean square of 0.98. On their own k-mesh, these sums have 0.55 states per eV and atom at the Fermi level.", "The resistivity times λ is 81.9 × 10⁻¹⁶ Ω m² in the ab plane and 45.7 along c, with a harmonic mean of 64.8.", "The remaining notes are on the crystal's structure and ground state.", "The ground state's moments on uranium are the spins alone, without the orbital moments that spin–orbit coupling brings. The real moments on uranium, and their order, may be quite different, and in many such metals they vanish.", "In its magnetic order, a distortion shifts atoms by up to 0.02 Å, which is averaged out in the structure that is given."]}, "run_times": {"this_property": ["r²SCAN single point with band energies, 8 runs (18 atoms, 384 k-points, spin-polarised): from 3.1 min (bands at 48 k-points) to 5.8 min (bands at 320 k-points) on 16 vCPUs (AMD EPYC), summing to 37 min.", "BoltzTraP2, band interpolation and Boltzmann transport, 4 runs (18 atoms, 24 bands): from 5 s (268 irreducible k-points) to 12 s (698 irreducible k-points) on 4 vCPUs (AMD EPYC), summing to 30 s.", "Together these used 10 vCPU-hours."]}}